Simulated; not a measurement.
{"formula": "C15H21N2P", "space_group": "P-1", "property": "refractive index and optical absorption", "method": {"name": "r²SCAN+rVV10 by independent particles, moved to HSE06's gap, without excitons, local fields, phonons or spin–orbit coupling", "program": "dft", "known_error": "In our tests on three crystals of molecules or rare-gas atoms the refractive index was 6 to 9% too high, partly because their relaxed cells are denser than the measured ones."}, "notes": ["Local fields, which are strong in a molecule or a molecular ion, would lower the index most along its bonds, and can halve the birefringence.", "The onsets rest on HSE06's gap, which is too narrow in such crystals, and leave out excitons, which lower a real edge and so take back much of that error, or reverse it. In our two tests, that gap lay 0.3 and 0.4 eV above the measured edge of absorption.", "Coordinates of k are in the reciprocal axes of the conventional cell.", "The remaining notes are on the crystal's structure and ground state.", "In a crystal of molecules, the gap in r²SCAN+rVV10 was typically 35 to 45% narrower than by G₀W₀ in our tests."], "values": {"refractive_index_at_long_wavelengths": 1.74, "electronic_permittivity": 3.02, "refractive_index_at_589_nm": 1.79, "refractive_index_at_589_nm_by_polarisation": {"at 34° from b": 1.72, "at 42° from a": 1.75, "at 50° from c": 1.88}, "birefringence_at_long_wavelengths": 0.14, "birefringence_at_589_nm": 0.161, "abbe_number": 21, "onset_of_direct_absorption_at_1_per_μm_eV": 4.38, "onset_above_band_gap_eV": 0.02, "onset_of_direct_absorption_at_10_per_μm_eV": 4.46, "direct_absorption_at_589_nm_per_μm": 0, "efficiency_of_an_ideal_solar_cell_0.5_μm_thick_by_direct_absorption_percent": 0.0}, "structure": {"cell": {"a": 8.116, "b": 8.581, "c": 11.619, "alpha": 109.27, "beta": 93.78, "gamma": 107.49}, "sites": [["C", "2i", -0.0174, 0.201, 0.1869], ["C", "2i", 0.0025, 0.3154, 0.3084], ["C", "2i", 0.0323, 0.8974, 0.3259], ["C", "2i", 0.1077, 0.2363, 0.1147], ["C", "2i", 0.1184, 0.443, 0.8665], ["C", "2i", 0.1493, 0.4684, 0.3556], ["C", "2i", 0.2433, 0.3734, 0.6356], ["C", "2i", 0.2582, 0.3888, 0.1624], ["C", "2i", 0.2746, 0.5064, 0.2839], ["C", "2i", 0.3731, 0.0072, 0.6446], ["C", "2i", 0.3901, 0.1049, 0.7715], ["C", "2i", 0.453, 0.881, 0.6056], ["C", "2i", 0.4279, 0.0556, 0.1835], ["C", "2i", 0.4942, 0.0712, 0.8562], ["C", "2i", 0.4481, 0.1531, 0.3095], ["H", "2i", 0.0108, 1.0064, 0.3965], ["H", "2i", 0.0176, 0.4784, 0.825], ["H", "2i", 0.0967, 0.7147, 0.6366], ["H", "2i", 0.07, 0.3905, 0.9362], ["H", "2i", 0.0925, 0.9455, 0.2575], ["H", "2i", 0.1329, 0.9168, 0.8517], ["H", "2i", 0.1219, 0.8498, 0.3678], ["H", "2i", 0.0915, 0.1464, 0.0201], ["H", "2i", 0.1367, 0.4057, 0.5979], ["H", "2i", 0.1672, 0.5607, 0.4496], ["H", "2i", 0.2356, 0.5594, 0.9104], ["H", "2i", 0.2795, 0.2823, 0.5598], ["H", "2i", 0.2968, 0.0301, 0.5755], ["H", "2i", 0.3562, 0.4941, 0.68], ["H", "2i", 0.3568, 0.3477, 0.0009], ["H", "2i", 0.3872, 0.6271, 0.3202], ["H", "2i", 0.3502, 0.0793, 0.1158], ["H", "2i", 0.3857, 0.2515, 0.3398], ["H", "2i", 0.4378, 0.8098, 0.5069], ["H", "2i", 0.4771, 0.5413, 0.1221], ["H", "2i", 0.5101, 0.1456, 0.9545], ["P", "2i", 0.1727, 0.2795, 0.7498], ["N", "2i", 0.3142, 0.2309, 0.8196], ["N", "2i", 0.3866, 0.4183, 0.0942]], "relaxed_in": "r²SCAN+rVV10", "starting_structure": "a measured one from the Crystallography Open Database"}, "ground_state": {"method": "r²SCAN+rVV10", "program": "dft", "energy_above_hull_meV_per_atom": 122, "magnetic_order": "none"}, "notes_on_the_results": {"notes": ["Every transition is moved up by 0.77 eV, which makes the least direct gap 4.38 eV, as in HSE06. The band gap in HSE06 is 4.36 eV, and without phonons nothing is absorbed between the two.", "The transition across r²SCAN+rVV10's least direct gap, at a point near k = (0.08, 0.09, 0.28), is weak: its Kane energy 2|p|²/m is 0.11 eV, as a mean over polarisations. The first transition at that point whose mean Kane energy is 1 eV or more lies 0.74 eV higher. But absorption is strong just above that gap, so the transition across the least direct gap doesn't describe the edge.", "The polarisations' onsets lie close together: their spread, from where one reaches 1 per μm to where all do, is 0.02 eV.", "Up to 11 eV, the mean ε₂, smoothed by 0.1 eV, has peaks of 4.6 at 5.1 eV, 4.2 at 6.1 eV and 1.4 at 7.4 eV.", "The remaining notes are on the crystal's structure and ground state.", "Its volume ends 8% smaller than in the measured structure from which it began. The calculation leaves out thermal and zero-point expansion."]}, "run_times": {"this_property": ["HSE06 single point with band energies (78 atoms, 12 k-points, bands at 9 k-points): 81 s on 32 vCPUs (Intel Xeon).", "r²SCAN+rVV10 single point with independent-particle optics (78 atoms, 24 k-points, 276 bands, k·p interpolation between the k-points): 37 s on 16 vCPUs (AMD EPYC).", "r²SCAN+rVV10 single point with independent-particle optics (78 atoms, 24 k-points, 1 k-point for the optics, 115 empty bands): 35 s on 16 vCPUs (AMD EPYC).", "Together these used 62 vCPU-minutes."]}}